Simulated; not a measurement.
{"formula": "KGaSnS4", "space_group": "P-1", "property": "relaxed structure and formation energy", "method": {"name": "r²SCAN+rVV10", "program": "dft"}, "notes": ["A learned potential took the relaxation's first steps, and DFT finished it. No distortion of lower symmetry was looked for, except any that an order of spins or orbitals brings, so the crystal may be unstable against one.", "The values with spin–orbit coupling rest on a further run, with no atom moved. All the others leave it out.", "The hull is built from a list of measured and predicted phases of these elements, in the same method. Most of those were relaxed by a learned potential and then loosely by DFT, which in a few left the potential's cell as it was.", "A label such as K1 counts that element's sites, in the structure's order.", "The formation energy is relative to bcc K, α-Ga, grey Sn and orthorhombic S₈.", "Our list of phases has no other structure of this formula, so none was compared.", "The gap in r²SCAN+rVV10 is typically 20 to 30% too narrow, by our tests."], "structure": {"cell": {"a": 7.075, "b": 7.9, "c": 14.989, "alpha": 84.35, "beta": 88.48, "gamma": 65.06}, "sites": [["K", "2i", 0.0792, 0.2853, 0.1424], ["K", "2i", 0.3378, 0.3207, 0.4835], ["Ga", "2i", 0.0085, 0.7345, 0.2372], ["Ga", "2i", 0.485, 0.2473, 0.7354], ["Sn", "2i", 0.0719, 0.996, 0.3914], ["Sn", "2i", 0.3596, 0.6724, 0.0604], ["S", "2i", 0.0011, 0.7363, 0.083], ["S", "2i", 0.1064, 0.752, 0.5108], ["S", "2i", 0.1451, 0.958, 0.7338], ["S", "2i", 0.152, 0.4372, 0.6969], ["S", "2i", 0.3348, 0.5781, 0.2973], ["S", "2i", 0.3979, 0.0049, 0.3532], ["S", "2i", 0.4243, 0.6609, 0.9004], ["S", "2i", 0.4682, 0.8865, 0.1203]], "relaxed_in": "r²SCAN+rVV10", "before_relaxation": {"source": "a calculated one from the Open Quantum Materials Database", "space_group": "P-1", "cell": {"a": 7.189, "b": 8.023, "c": 15.315, "alpha": 84.23, "beta": 87.24, "gamma": 64.65}, "sites": [["K", "2i", 0.0687, 0.2862, 0.1408], ["K", "2i", 0.3452, 0.3153, 0.4841], ["Ga", "2i", 0.0066, 0.7354, 0.2397], ["Ga", "2i", 0.4899, 0.2479, 0.7349], ["Sn", "2i", 0.0677, 0.9979, 0.3915], ["Sn", "2i", 0.3613, 0.6677, 0.0635], ["S", "2i", 0.0041, 0.7356, 0.0877], ["S", "2i", 0.1049, 0.7534, 0.509], ["S", "2i", 0.1487, 0.9576, 0.7297], ["S", "2i", 0.1581, 0.4343, 0.6968], ["S", "2i", 0.3306, 0.5785, 0.2974], ["S", "2i", 0.3918, 0.0054, 0.3518], ["S", "2i", 0.4211, 0.6649, 0.9041], ["S", "2i", 0.4691, 0.8797, 0.1218]]}}, "values": {"formation_energy_eV_per_atom": -0.908, "energy_above_hull_meV_per_atom": 31, "cohesive_energy_eV_per_atom": 3.73, "band_gap_eV": 2.56, "gap_is_direct": true, "least_direct_gap_eV": 2.56, "density_g_per_cm3": 3.13, "volume_Å3_per_atom": 26.99, "magnetic_order": "none", "formation_energy_with_spin_orbit_eV_per_atom": -0.906, "band_gap_with_spin_orbit_eV": 2.56, "least_direct_gap_with_spin_orbit_eV": 2.56, "dimensions_of_bonding": 3, "is_polar": false, "nearest_neighbours_Å": {"Ga–S": 2.25, "Sn–S": 2.36, "K–S": 3.16}, "neighbours": {"K1": "8 S at 3.23 to 3.84 Å and 1 Ga at 3.78 Å [1 more S at 4.34 Å]", "K2": "7 S at 3.16 to 3.73 Å [1 more S at 4.11 Å]", "Ga1 and Ga2": "4 S at 2.25 to 2.34 Å [GaS₄ tetrahedron, angles 101 to 114°]", "Sn1 and Sn2": "4 S at 2.36 to 2.46 Å [SnS₄, with angles of 93 to 119°]", "S1": "1 Ga at 2.31 Å, 1 Sn at 2.39 Å (Ga–S–Sn 97°) and 2 K at 3.40 and 3.47 Å", "S2": "2 Sn at 2.43 and 2.46 Å (87° apart) and 3 K (1 at 3.16, 1 at 3.42 and 1 at 3.73 Å)", "S3 and S8": "1 Ga at 2.28 to 2.29 Å, 1 Sn at 2.36 to 2.38 Å (Ga–S–Sn 94 to 97°) and 1 K at 3.23 to 3.37 Å", "S4": "2 Ga at 2.25 Å (100° apart) and 2 K at 3.33 and 3.48 Å", "S5": "2 Ga at 2.25 and 2.27 Å (109° apart) and 1 K at 3.28 Å", "S6": "1 Ga at 2.34 Å, 1 Sn at 2.39 Å (Ga–S–Sn 96°) and 3 K (1 at 3.20, 1 at 3.32 and 1 at 3.84 Å)", "S7": "2 Sn at 2.43 and 2.44 Å (85° apart) and 2 K at 3.47 and 3.74 Å"}, "shortest_distances_of_other_pairs_Å": {"Sn–Sn": 3.3, "Ga–Sn": 3.4, "Ga–Ga": 3.45}, "lowest_mixture_of_other_formulas": [{"formula": "KGaS2", "space_group": "C2/c", "share_of_atoms": 0.571, "formation_energy_eV_per_atom": -1.251, "structure_is_from": "the Materials Project"}, {"formula": "SnS2", "space_group": "P-3m1", "share_of_atoms": 0.429, "formation_energy_eV_per_atom": -0.521, "structure_is_from": "the Materials Project"}], "energy_above_that_mixture_meV_per_atom": 31}, "measured": ["Measured on KGaSnS4 (cubic, Pa-3): band gap 2.1 eV.", "Measured on KGaSnS4 (cubic, Pa-3): density 3.19 g/cm³ (X-ray density).", "Measured on KGaSnS4 (cubic, Pa-3): density 3.19 g/cm³ (single crystal, calculated from X-ray cell)."], "notes_on_the_results": {"notes": ["Through its 4 S, each Ga shares corners with 2 Ga (Ga–S–Ga 100 to 109°) and 2 Sn. Through its 4 S, each Sn shares an edge with 1 Sn, and corners with 2 Ga. That count leaves out K.", "No moments survive from a start with parallel spins.", "The band gap is direct, at Γ. The valence bands are as high at a point near k = (0, −0.3, 0.34), to within 0.01 eV. Here k is in the reciprocal axes of the conventional cell."], "on_the_method": {"known_error": "On compounds with a large volume per atom in our tests, it missed measured formation enthalpies by 0.06 eV per atom and volumes by 1.7% on average. Its competing phases and elements may have used any of our builds. Put on one zero, their energies agreed within 0.13 meV per atom in nine of ten, but about one magnetic run in fifty ended in another state."}}, "run_times": {"relaxation_and_ground_state": ["The learned potential PET-MAD, first guess at the structure, which DFT may not use (28 atoms): 14 s on 4 vCPUs (Intel Xeon).", "r²SCAN+rVV10 single point, 3 runs (28 atoms): from 12 s (12 k-points) to 34 s (60 k-points) on 16 vCPUs (Intel Xeon), summing to 78 s.", "r²SCAN+rVV10 relaxation (28 atoms, 18 k-points, 6 steps): 58 s on 16 vCPUs (Intel Xeon).", "r²SCAN+rVV10 single point with band energies, 3 runs (28 atoms, 18 k-points): from 27 s (bands at 15 k-points) to 41 s (bands at 62 k-points) on 16 vCPUs (Intel Xeon), summing to 1.8 min.", "r²SCAN+rVV10+SOC single point with band energies (28 atoms, 12 k-points, bands at 11 k-points): 35 s on 16 vCPUs (Intel Xeon).", "Together these used 75 vCPU-minutes."]}}